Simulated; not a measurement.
{"material": "ZrSi", "structure_type": "CrB type", "space_group": "Cmcm (63)", "method": "Plane-wave PAW DFT, on a perfect, fully ordered crystal. r²SCAN, PBEsol and RPBE each relaxed it at 0 K within its space group, and searched its primitive cell for a lower electronic or magnetic state. Each keeps its own lattice. The main method is r²SCAN, whose lattice and moments any further method takes, with no such search. Spin–orbit coupling is left out unless it's named. The linearised Boltzmann equation was solved with harmonic phonons and their couplings from density-functional perturbation theory. It leaves out thermal expansion, anharmonicity, defects, and scattering by other electrons or by spins. A mean resistivity is that of the mean conductivity. A mean free path is the Fermi surface's ρλ over the resistivity, unless it's weighted by the current.", "lab_check": "This method missed its lab check. At room temperature the main method differed from the measured phonon-limited resistivities of 10 compounds by a factor of 1.6 on average (7 too low). Studies of one compound can differ by 70%. It differed from 16 less certain values, most of which include defects' resistance, by a factor of 1.9 on average (15 too low).", "conventional_cell_by_method": {"r²SCAN": {"a_A": 3.7687, "b_A": 9.945, "c_A": 3.7603}, "PBEsol": {"a_A": 3.7316, "b_A": 9.8795, "c_A": 3.7416}, "RPBE": {"a_A": 3.797, "b_A": 10.0116, "c_A": 3.7897}}, "primitive_cell_in_r²SCAN": {"vectors_A": [[1.8844, -4.9725, 0.0], [1.8844, 4.9725, 0.0], [0.0, 0.0, 3.7603]], "fractional_sites": [["Zr", 0.1451, 0.8549, 0.25], ["Zr", 0.8549, 0.1451, 0.75], ["Si", 0.4221, 0.5779, 0.25], ["Si", 0.5779, 0.4221, 0.75]]}, "by_method": {"r²SCAN": {"resistivity_uohm_cm": {"295 K": {"along a": 14.5, "along b": 14.0, "along c": 10.9, "mean": 12.9}, "373 K": {"along a": 19.2, "along b": 18.5, "along c": 14.5, "mean": 17.1}, "673 K": {"along a": 37.1, "along b": 35.8, "along c": 28.1, "mean": 33.2}}, "at_295_K": {"mean_free_path_nm": {"along a": 18.0, "along b": 16.9, "along c": 19.0}, "current_weighted_mean_free_path_nm": {"along a": 20.0, "along b": 18.0, "along c": 20.5}}, "on_the_0_K_Fermi_surface": {"electron_phonon_coupling": 0.169, "transport_coupling": {"along a": 0.163, "along b": 0.171, "along c": 0.169}, "log_mean_phonon_meV": 25.3, "squared_plasma_energy_eV2": {"along a": 11.5, "along b": 12.8, "along c": 16.0}}}, "PBEsol": {"resistivity_uohm_cm": {"295 K": {"along a": 12.9, "along b": 12.6, "along c": 10.1, "mean": 11.7}, "373 K": {"along a": 17.1, "along b": 16.7, "along c": 13.4, "mean": 15.5}, "673 K": {"along a": 33.1, "along b": 32.4, "along c": 26.1, "mean": 30.2}}, "at_295_K": {"mean_free_path_nm": {"along a": 19.6, "along b": 18.0, "along c": 20.4}, "current_weighted_mean_free_path_nm": {"along a": 21.8, "along b": 19.2, "along c": 22.0}}, "on_the_0_K_Fermi_surface": {"electron_phonon_coupling": 0.153, "transport_coupling": {"along a": 0.146, "along b": 0.155, "along c": 0.151}, "log_mean_phonon_meV": 25.4, "squared_plasma_energy_eV2": {"along a": 11.5, "along b": 12.9, "along c": 15.4}}}, "RPBE": {"resistivity_uohm_cm": {"295 K": {"along a": 15.2, "along b": 14.7, "along c": 11.5, "mean": 13.6}, "373 K": {"along a": 20.1, "along b": 19.4, "along c": 15.2, "mean": 18.0}, "673 K": {"along a": 39.0, "along b": 37.6, "along c": 29.6, "mean": 34.9}}, "at_295_K": {"mean_free_path_nm": {"along a": 17.6, "along b": 16.5, "along c": 18.5}, "current_weighted_mean_free_path_nm": {"along a": 19.5, "along b": 17.5, "along c": 19.9}}, "on_the_0_K_Fermi_surface": {"electron_phonon_coupling": 0.16, "transport_coupling": {"along a": 0.153, "along b": 0.161, "along c": 0.159}, "log_mean_phonon_meV": 24.2, "squared_plasma_energy_eV2": {"along a": 10.4, "along b": 11.7, "along c": 14.5}}}, "r²SCAN with spin–orbit coupling": {"resistivity_uohm_cm": {"295 K": {"along a": 14.8, "along b": 14.3, "along c": 11.2, "mean": 13.3}, "373 K": {"along a": 19.7, "along b": 19.0, "along c": 14.9, "mean": 17.6}, "673 K": {"along a": 38.0, "along b": 36.8, "along c": 28.8, "mean": 34.0}}, "at_295_K": {"mean_free_path_nm": {"along a": 17.9, "along b": 16.8, "along c": 18.8}, "current_weighted_mean_free_path_nm": {"along a": 19.9, "along b": 18.0, "along c": 20.4}}, "on_the_0_K_Fermi_surface": {"electron_phonon_coupling": 0.169, "transport_coupling": {"along a": 0.162, "along b": 0.17, "along c": 0.168}, "log_mean_phonon_meV": 25.3, "squared_plasma_energy_eV2": {"along a": 11.1, "along b": 12.5, "along c": 15.5}}}}, "mean_resistivity_at_295_K": {"range_across_methods_as_percent_of_their_mean": 15.0, "over_copper's_in_the_same_functional": {"r²SCAN": 7.8, "PBEsol": 7.23, "RPBE": 7.28, "r²SCAN with spin–orbit coupling": 7.99}}, "convergence_in_r²SCAN_at_295_K": {"meshes": {"electrons": [16, 16, 16], "phonons": [4, 4, 4], "scattering": [16, 16, 16]}, "compared_with": "only a scattering mesh of half the divisions", "largest_change_of_the_resistivity_along_an_axis_percent": 0.5}, "run_times": ["r²SCAN relaxation of the crystal, with a search for lower electronic states, in the DFT code (4 atoms): 105 s on 16 vCPUs (AMD EPYC).", "PBEsol relaxation of the crystal, with a search for lower electronic states, in the DFT code (4 atoms): 50 s on 32 vCPUs (AMD EPYC).", "RPBE relaxation of the crystal, with a search for lower electronic states, in the DFT code (4 atoms): 58 s on 32 vCPUs (AMD EPYC).", "r²SCAN phonons and phonon-limited resistivity, in the DFT code, 2 runs (4 atoms): 1,166 to 1,663 s each on 32 vCPUs (AMD EPYC).", "PBEsol phonons and phonon-limited resistivity, in the DFT code, 2 runs (4 atoms): 610 to 1,102 s each on 32 vCPUs (AMD EPYC, Intel Xeon).", "RPBE phonons and phonon-limited resistivity, in the DFT code, 2 runs (4 atoms): 704 to 1,144 s each on 32 vCPUs (AMD EPYC).", "r²SCAN with spin–orbit coupling phonons and phonon-limited resistivity, in the DFT code, 2 runs (4 atoms): 5,964 to 8,987 s each on 32 vCPUs (AMD EPYC)."]}